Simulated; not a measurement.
{"formula": "Tl2InGaSe4", "space_group": "I-4", "property": "refractive index and optical absorption", "method": {"name": "r²SCAN with spin–orbit coupling, by independent particles, with the shift that would give HSE06's gap without the coupling, and without excitons, local fields or phonons", "program": "dft", "known_error": "In our tests it missed 15 measured gaps of compounds of Tl, Pb or Bi by 0.4 eV on average, mostly too low, and eight refractive indices were 4% too high."}, "notes": ["Each transition is smeared by 0.1 eV, which limits how well an onset is placed.", "The remaining notes are on the crystal's structure and ground state.", "The gap in r²SCAN+rVV10 is typically 20 to 30% too narrow, by our tests.", "With spin–orbit coupling a gap in r²SCAN+rVV10 is usually too narrow, so it needn't be nearer the real one than the gap without."], "values": {"refractive_index_at_long_wavelengths": 2.83, "electronic_permittivity": 8.01, "refractive_index_at_589_nm": 3.29, "refractive_index_at_589_nm_by_polarisation": {"across c": 3.48, "along c": 2.88}, "birefringence_at_long_wavelengths": 0.418, "birefringence_at_589_nm": 0.596, "abbe_number": null, "onset_of_direct_absorption_at_1_per_μm_eV": 2.35, "onset_above_band_gap_eV": 0.29, "onset_of_direct_absorption_at_10_per_μm_eV": 2.62, "direct_absorption_at_589_nm_per_μm": 0, "efficiency_of_an_ideal_solar_cell_0.5_μm_thick_by_direct_absorption_percent": 13.7}, "structure": {"cell": {"a": 7.45, "c": 8.372}, "sites": [["Tl", "2a", 0, 0, 0], ["Tl", "2c", 0, 0.5, 0.25], ["In", "2b", 0, 0, 0.5], ["Ga", "2d", 0, 0.5, 0.75], ["Se", "8g", 0.1737, 0.2659, 0.6257]], "relaxed_in": "r²SCAN+rVV10", "starting_structure": "a calculated one from the Alexandria database"}, "ground_state": {"method": "r²SCAN+rVV10", "program": "dft", "energy_above_hull_meV_per_atom": 64, "magnetic_order": "none"}, "notes_on_the_results": {"notes": ["Every transition is moved up by 0.33 eV, which without the coupling would make the least direct gap 2.58 eV, as in HSE06. The coupling narrows r²SCAN's least direct gap by 0.32 eV, to 1.93 eV, which the shift makes 2.26 eV. It narrows r²SCAN's band gap by 0.26 eV, and the same change turns the 2.32 eV in HSE06 into 2.06 eV.", "Some polarisation reaches 1 per μm at 2.33 eV, and at 2.47 eV all of them do, a spread of 0.15 eV. By axis, it is first reached at 2.33 eV across c and 2.47 eV along c.", "Up to 9 eV, the mean ε₂, smoothed by 0.1 eV, has a peak of 11 at 3.6 eV.", "The mean index rises by 0.7350 from 656 to 486 nm, for an Abbe number of 3.1, which doesn't count, since the crystal absorbs at or near those wavelengths.", "Sunlight (AM1.5G) offers 13.3 mA/cm² above the band gap of 2.06 eV, of which a film 500 nm thick on a mirror, with no reflection at its front, absorbs 8.5 by direct transitions. With only the radiative loss of a perfect absorber with that gap, a film's efficiency would be 13.7%.", "Without the coupling, by the same functional and shift, absorption would reach 1 per μm at 2.58 eV, which is 0.26 eV above its band gap of 2.32 eV; the index at 589 nm would be 3.16; a film's efficiency would be 9.4%."]}, "run_times": {"this_property": ["r²SCAN single point, 2 runs (8 atoms): 7 s (45 k-points) and 28 s (192 k-points) on 4 vCPUs (Intel Xeon).", "r²SCAN single point with band energies, 4 runs (8 atoms, 45 k-points): from 14 s (bands at 15 k-points) to 31 s (bands at 43 k-points) on 4 vCPUs (Intel Xeon), summing to 81 s.", "HSE06 single point with band energies (8 atoms, 45 k-points, bands at 9 k-points): 12 s on 16 vCPUs (AMD EPYC).", "r²SCAN+SOC single point with band energies (8 atoms, 45 k-points, with a search for the band edges over many further k-points): 24 s on 16 vCPUs (Intel Xeon).", "r²SCAN+SOC single point with independent-particle optics (8 atoms, 108 k-points, 2,916-point k-mesh for the optics, 200 bands): 12 min on 16 vCPUs (Intel Xeon).", "r²SCAN single point with independent-particle optics (8 atoms, 108 k-points, 2,916-point k-mesh for the optics, 100 bands): 34 s on 16 vCPUs (AMD EPYC).", "r²SCAN single point with independent-particle optics (8 atoms, 72 k-points, 36-point k-mesh for the optics, 100 bands, k·p interpolation between the k-points): 44 s on 4 vCPUs (Intel Xeon).", "Together these used 3.6 vCPU-hours."]}}